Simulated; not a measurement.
{"formula": "Na2PmHoS4", "space_group": "P2/m", "property": "band gap", "method": {"name": "HSE06, without phonons or spin–orbit coupling", "program": "our DFT code", "known_error": "In our tests on six semiconductors with 4f electrons in the core, HSE06's gap was narrower than the measured one, mostly an edge of absorption, by 0.35 eV on average and by up to 0.6."}, "notes": ["Real 4f levels can lie within the gap, and absorb light below it.", "Coordinates of k are in the reciprocal axes of the conventional cell.", "The remaining notes are on the crystal's structure and ground state.", "Pm and Ho are calculated as trivalent, with their 4f electrons held in the core, so those moments and levels are left out. Their PAW files are pslibrary's, regenerated with an added f projector that was set by agreement with VASP."], "structure": {"cell": {"a": 6.968, "b": 4.021, "c": 7.024, "beta": 109.3}, "sites": [["Na", "1a", 0, 0, 0], ["Na", "1e", 0.5, 0.5, 0], ["Pm", "1f", 0, 0.5, 0.5], ["Ho", "1g", 0.5, 0, 0.5], ["S", "2m", 0.2518, 0, 0.7323], ["S", "2n", 0.2643, 0.5, 0.2714]], "relaxed_in": "r²SCAN", "starting_structure": "a calculated one from the Alexandria database"}, "values": {"band_gap_eV": 3.12, "gap_type": "indirect, but nearly direct", "valence_top_at": "Γ", "conduction_bottom_at": "zone-boundary point k = (0.5, 0.5, −0.5)", "least_direct_gap_eV": 3.13, "least_direct_gap_at": "Γ"}, "ground_state": {"method": "r²SCAN", "program": "our DFT code", "energy_above_hull_meV_per_atom": 5, "band_gap_eV": 2.58, "magnetic_order_without_4f_moments": "none"}, "run_times": {"this_property": ["Our DFT code, HSE06 single point with band energies (8 atoms, 54 k-points, bands at 6 k-points): 5.4 min on 16 vCPUs (Intel Xeon)."]}}